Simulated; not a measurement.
{"formula": "ZnSnAs2", "space_group": "I-42d", "property": "a calculation that gave no result", "of": "the electronic permittivity and Born charges in a chosen functional, on the same structure", "method": {"name": "the electrons' response, starting from the crystal as relaxed in r²SCAN+rVV10", "program": "our DFT code", "settings": {"functional": "hse06"}, "in_general": "Perturbation theory in the chosen functional, with no U, gives the electrons' response to a uniform field, with local fields and exchange and correlation. The structure and magnetic order stay the ground state's, so a difference between functionals is the electrons' alone. Against about 20 crystals' measurements, the mean permittivity in PBEsol was typically 10% high, in r²SCAN 4% high and in HSE06 2% off, more at narrow gaps. Our DFT code, or in a repeat VASP, gives the permittivity and the Born charges, and our own scripts impose the crystal's symmetry and the charges' sum rule, and take square roots for the indices."}, "notes": ["Its times may leave out other runs that it had begun."], "structure": {"cell": {"a": 5.84, "c": 11.715}, "sites": [["Zn", "4a", 0, 0, 0], ["Sn", "4b", 0, 0, 0.5], ["As", "8d", 0.2262, 0.25, 0.125]], "relaxed_in": "r²SCAN+rVV10", "starting_structure": "a measured one from the Crystallography Open Database"}, "notes_on_the_results": {"notes": ["The electrons, or their response, did not reach self-consistency."]}, "run_times": {"this_calculation": ["Our DFT code, HSE06 single point (8 atoms, 36 k-points): 77 s on 16 vCPUs (Intel Xeon).", "Our DFT code, HSE06 DFPT permittivity and Born charges with their ground state, with its SCF unconverged, 2 runs (8 atoms, 36 k-points): 26 s each on 16 vCPUs (Intel Xeon).", "Together these used 34 vCPU-minutes."]}}